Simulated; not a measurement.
{"formula": "Ir3Si", "space_group": "I4/mcm", "property": "pair of antisites", "of": {"defect": "Ir and Si on each other's sites", "charge": 0}, "method": {"name": "r²SCAN supercell, relaxed in a fixed cell", "program": "dft", "known_error": "It wasn't checked against measurement; in seven tests a larger cell changed it by up to 0.34 eV, and may change it by more where the two atoms aren't neighbours or leave their sites."}, "notes": ["Two nearby atoms of unlike elements, from among Ir and Si, were exchanged in a supercell of 64 atoms that repeats every 10.5 Å, and all atoms were relaxed in the fixed cell.", "An element's sites are numbered in the order in which the structure lists them.", "The values leave out spin–orbit coupling."], "values": {"energy_to_exchange_two_nearby_atoms_eV": 2.26}, "structure": {"cell": {"a": 5.244, "c": 7.978}, "sites": [["Ir", "4a", 0, 0, 0.25], ["Ir", "8h", 0.184, 0.684, 0], ["Si", "4b", 0, 0.5, 0.25]], "relaxed_in": "r²SCAN", "starting_structure": "a calculated one from the Materials Project"}, "ground_state": {"method": "r²SCAN", "program": "dft", "energy_above_hull_meV_per_atom": 29, "magnetic_order": "none"}, "notes_on_the_results": {"notes": ["The cheapest pair is Ir2–Si (2.42 Å), whose exchange takes 2.26 eV.", "The mean distance to the atoms that were nearest to each site goes from 2.42 to 2.48 Å with Si on Ir2's site (1 Ir and 1 Si, which end at 2.36 to 2.60 Å) and from 2.52 to 2.61 Å with Ir on Si's site (7 Ir and 1 Si, which end at 2.36 to 2.75 Å).", "A learned potential (PET-OMat) gave DFT its first guesses, and found no other low minimum by pushing the atoms around this pair, leaving aside any in which it goes back. Also relaxed: Ir1–Si (2.62 Å), 0.18 eV higher. That comparison is only on the relaxation's coarser k-points."]}, "run_times": {"this_property": ["The learned potential PET-OMat, relaxations of a supercell with an antisite pair (64 atoms, 2 defect positions): 23 s on 16 vCPUs (Intel Xeon).", "r²SCAN relaxation in a fixed cell, 3 runs (64 atoms, 16 k-points): from 52 s (6 steps) to 66 s (5 steps) on 16 vCPUs (AMD EPYC), summing to 3.0 min.", "r²SCAN single point, 5 runs (64 atoms): from 70 s (16 k-points, spin-polarised) to 4.5 min (200 k-points) on 16 vCPUs, summing to 11 min.", "r²SCAN single point, 2 runs (8 atoms): 5 s (128 k-points) and 16 s (1,600 k-points) on 4 vCPUs (AMD EPYC).", "Together these used 4.0 vCPU-hours.", "Its runs, timed or not, include those on the perfect crystal."]}}